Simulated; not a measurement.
{"formula": "Bi6Zn3Fe4O24", "space_group": "P-1", "property": "refractive index and optical absorption", "method": {"name": "r²SCAN+U by independent particles, moved to HSE06's gap, without excitons, local fields, phonons or spin–orbit coupling", "program": "dft", "known_error": "We have no test on magnets, and in our tests on 54 other crystals with direct gaps over 1.2 eV, it missed the refractive index measured below the gap by 3% on average."}, "notes": ["HSE06 can hold up moments and open a false gap in a compound that is really a metal, as many with one d electron or a mixed valence are.", "The onsets share the error of HSE06's gap. In our tests on 44 magnetic insulators of 3d metals, HSE06 missed the measured gap, mostly an edge of absorption, by 0.7 eV on average, and was usually too wide.", "The remaining notes are on the crystal's structure and ground state.", "In our tests on oxides, the gap in r²SCAN with a U missed measured ones by 0.5 eV on average, and was about as often too wide as too narrow.", "r²SCAN+U can choose the wrong magnetic order, or give one to a crystal that really has none."], "caution": "Some of these results are doubtful; see the notes after them.", "structure": {"cell": {"a": 6.521, "b": 7.802, "c": 11.191, "alpha": 104.64, "beta": 97.68, "gamma": 109.6}, "sites": [["Bi", "2i", 0.1026, 0.9054, 0.6058], ["Bi", "2i", 0.3636, 0.3313, 0.2298], ["Bi", "2i", 0.3697, 0.8113, 0.1917], ["Zn", "1a", 0, 0, 0], ["Zn", "2i", 0.0293, 0.4858, 0.7006], ["Fe", "2i", 0.2623, 0.3707, 0.9087], ["Fe", "2i", 0.4737, 0.7728, 0.4841], ["O", "2i", 0.0352, 0.6718, 0.1764], ["O", "2i", 0.0413, 0.2823, 0.2935], ["O", "2i", 0.1383, 0.7036, 0.464], ["O", "2i", 0.158, 0.2658, 0.0479], ["O", "2i", 0.198, 0.1134, 0.4989], ["O", "2i", 0.2565, 0.1118, 0.786], ["O", "2i", 0.2933, 0.0261, 0.1357], ["O", "2i", 0.3242, 0.5363, 0.7987], ["O", "2i", 0.3729, 0.6154, 0.302], ["O", "2i", 0.4219, 0.6213, 0.0472], ["O", "2i", 0.4709, 0.6382, 0.5972], ["O", "2i", 0.4824, 0.0085, 0.6176]], "relaxed_in": "r²SCAN+U (U = 2.5 eV on Fe)", "starting_structure": "a calculated one from the Materials Project"}, "values": {"refractive_index_at_long_wavelengths": 2.51, "electronic_permittivity": 6.29, "refractive_index_at_589_nm": 2.96, "refractive_index_at_589_nm_by_polarisation": {"at 40° from c": 2.86, "at 36° from b": 2.93, "at 46° from a": 3.08}, "birefringence_at_long_wavelengths": 0.148, "birefringence_at_589_nm": 0.222, "abbe_number": null, "onset_of_direct_absorption_at_1_per_μm_eV": 1.29, "onset_above_band_gap_eV": 0.29, "onset_of_direct_absorption_at_10_per_μm_eV": 2.09, "direct_absorption_at_589_nm_per_μm": 10, "efficiency_of_an_ideal_solar_cell_0.5_μm_thick_by_direct_absorption_percent": 23.5}, "ground_state": {"method": "r²SCAN+U", "program": "dft", "energy_above_hull_meV_per_atom": 135, "magnetic_order": "antiferromagnetic"}, "notes_on_the_results": {"notes": ["Every transition is moved up by 0.77 eV, which makes the least direct gap 1.07 eV, as in HSE06. The band gap in HSE06 is 1.00 eV, and without phonons nothing is absorbed between the two.", "The transition across r²SCAN+U's least direct gap, at Γ, is weak: its Kane energy 2|p|²/m is 0.02 eV, as a mean over polarisations. No transition at that point up to 3.0 eV higher has a mean Kane energy of 1 eV.", "Some polarisation reaches 1 per μm at 1.25 eV, and at 1.52 eV all of them do, a spread of 0.27 eV. The first polarisation lies at 39° from b and the last at 54° from b, 85° apart.", "Up to 8 eV, the mean ε₂, smoothed by 0.1 eV, has a peak of 5.3 at 2.9 eV.", "Light of 589 nm lies above the direct gap, so the index there is the real part of a complex one, which we haven't tested and which can change fast with the wavelength. The mean index doesn't rise from 656 nm to 486, where it is 2.89 and 2.80, so it has no Abbe number.", "Sunlight (AM1.5G) offers 48.4 mA/cm² above the band gap of 1.00 eV, of which a film 500 nm thick on a mirror, with no reflection at its front, absorbs 36.5 by direct transitions. With only the radiative loss of a perfect absorber with that gap, a film's efficiency would be 23.5%. That is as uncertain as the absorption near the edge.", "The shift exceeds the gap that it corrects, so the strength of the absorption near the edge is uncertain. Where that absorption is strong, the index is uncertain too, even at long wavelengths. In a magnet one shift for all transitions is crude, and those within an ion's own shell, which colour many such crystals, are missing. If p, d or f levels of Bi form a band edge, spin–orbit coupling mixes them, which can brighten a weak or forbidden transition, though not one that parity forbids, and can shrink the spread between polarisations.", "The remaining notes are on the crystal's structure and ground state.", "The ground state's band edges weren't searched for again with spin–orbit coupling, so its gap with that may be too wide."]}, "run_times": {"this_property": ["HSE06 single point with band energies, 2 runs (37 atoms, 18 k-points, bands at 7 k-points, spin-polarised): 3.0 to 3.4 min each on 32 vCPUs (Intel Xeon).", "PBEsol+U single point, 2 runs (37 atoms, 6 k-points, spin-polarised): 30 to 33 s each on 4 vCPUs (AMD EPYC).", "PBEsol+U search for the lowest filling of the orbitals (37 atoms, 6 k-points, spin-polarised, light settings): 47 s on 4 vCPUs (AMD EPYC).", "r²SCAN+U single point with independent-particle optics (37 atoms, 90 k-points, 296 bands, k·p interpolation between the k-points, spin-polarised): 5.1 min on 16 vCPUs (AMD EPYC).", "r²SCAN+U single point with independent-particle optics (37 atoms, 90 k-points, 1 k-point for the optics, 63 empty bands, spin-polarised): 3.6 min on 16 vCPUs (AMD EPYC).", "Together these used 5.8 vCPU-hours."]}}